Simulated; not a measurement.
{"formula": "InCr4Se8", "space_group": "F-43m", "property": "magnetic moments under pressure", "method": {"name": "r²SCAN, from cells of slightly less and more volume with the shape and atoms relaxed, at 0 K", "program": "dft", "known_error": "In our tests of r²SCAN on three strongly magnetic metals, the net moment's fall with pressure was within 12% of the measured one in two of them, but three times too small in YFe₂, and in 29 crystals whose d ln m/d ln V was 1 or more, another meta-GGA found no magnetic order in half, and typically differed by a factor of two in the rest."}, "notes": ["The remaining notes are on the crystal's structure and ground state.", "Without a U, r²SCAN can turn an insulating sulfide or selenide with moments into a metal, as r²SCAN did GaV₄S₈ in our tests, though most such metals had no gap in HSE06 either.", "r²SCAN can give a metal moments that are too large, or that the real one lacks, and can choose the wrong order."], "caution": "Some of these results are doubtful; see the notes after them.", "structure": {"cell": {"a": 10.605}, "sites": [["In", "4a", 0, 0, 0], ["Cr", "16e", 0.3828, 0.3828, 0.3828], ["Se", "16e", 0.1397, 0.1397, 0.1397], ["Se", "16e", 0.6176, 0.6176, 0.6176]], "relaxed_in": "r²SCAN", "starting_structure": "a calculated one from the Alexandria database"}, "values": {"log_moment_slope_with_log_volume": 0.56, "hydrostatic_bulk_modulus_GPa": 52.5}, "ground_state": {"method": "r²SCAN", "program": "dft", "energy_above_hull_meV_per_atom": 0, "magnetic_order": "ferromagnetic"}, "notes_on_the_results": {"notes": ["With 2% less and more volume (steps of 0.02 in ln V), and the shape and atoms relaxed, in the same magnetic order, the pressure changes by +1.10 and −1.00 GPa, which is a bulk modulus of 52.5 GPa.", "The integral of the spin density's size, which is 1.14 μB per atom, changes by −1.11% when squeezed and by +1.12% when stretched, so d ln m/d ln V is 0.56. The net moment doesn't change.", "Its elastic constants didn't settle whether the structure is mechanically stable, and these results are for it with its symmetry kept.", "The remaining notes are on the crystal's structure and ground state.", "The ground state's Fermi level lies about 0.1 eV below a gap of about 0.4 eV, with 1 hole between them for every 13 atoms."]}, "run_times": {"this_property": ["r²SCAN relaxation in a fixed cell, 3 runs (13 atoms, 7×7×7 k-mesh, spin-polarised): from 29 s (5 steps) to 42 s (4 steps) on 16 vCPUs, summing to 1.7 min."]}}